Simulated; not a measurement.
{"formula": "Y5FeAg2", "space_group": "Pbam", "property": "orbital make-up of the electronic states", "method": {"name": "r²SCAN, with Löwdin's projections of the states", "program": "our DFT code", "known_error": "In our tests on 61 crystals, our DFT code and VASP agreed within 0.05 eV on a centre and 1 point on a share nine times in ten, but another choice of orbitals often changes a share by 10 to 60% of itself, and typically moves a centre by 0.1 eV, or by 0.3 for an early metal's d and 0.7 for a metal's p."}, "notes": ["Our DFT code projects the states on free atoms' orbitals, made orthogonal by Löwdin's method, and our own script averages over energy, so counts and shares are approximate.", "A shell's centre is the mean energy of the middle 80% of its filled states, over all its element's atoms, and its marks are the means around their 10% and 90% points. Its count includes its share of the bonds, so a formally empty shell has one too.", "Energies are from the Fermi level, and states are counted down to −12 eV, or −17 for Y 4d. A shell may have gaps between its marks, so its centre is a mean and needn't be a level. Weight in a distant band can pull a mark far out, and the centre too.", "Densities of states are of both spins, and are converged to about 5%, except beside narrow peaks and in dips. Those at the Fermi level are averaged over about 0.1 eV, so beside a steep edge they take in its tail.", "The rest of the states lies in shells that aren't named, such as most elements' outer s, or in no orbital, as between the atoms. Most metals' empty p shells aren't projected on, so their neighbours' counts and shares take in part of that weight.", "The d shell of Y is wide enough to take in part of the neighbours' states, so its weight in the filled states and at the Fermi level can be too high.", "The remaining notes are on the crystal's structure and ground state.", "r²SCAN puts the magnetic metals Cr, Fe and Co too low in energy beside many of their compounds, so one that has been made can seem unstable, most of all where that element is among its competing phases.", "r²SCAN can give a metal moments that are too large, or that the real one lacks, and can choose the wrong order."], "values": {"filled_shells": {"Y 4d": {"electrons_per_atom": 2.1, "centre_eV": -1.37, "lower_mark_eV": -3.8, "upper_mark_eV": -0.2}, "Fe 3d": {"electrons_per_atom": 6.8, "centre_eV": -2.04, "lower_mark_eV": -2.9, "upper_mark_eV": -0.6}, "Ag 4d": {"electrons_per_atom": 9.7, "centre_eV": -5.14, "lower_mark_eV": -5.3, "upper_mark_eV": -4.9}}, "states_at_the_fermi_level_per_eV_per_atom": 0.83, "mean_states_per_eV_per_atom_in_ranges_from_the_fermi_level": {"−1.5 to 0 eV": 0.91, "−0.3 to 0 eV": 0.87, "0 to 0.3 eV": 0.91, "0 to 1.5 eV": 1.01}, "shares_at_the_fermi_level_percent": {"Y 4d": 68, "Fe 3d": 9, "Ag 4d": 2, "the rest": 22}, "states_at_the_fermi_level_per_eV_per_atom_of_its_element": {"Y 4d": 0.91, "Fe 3d": 0.57, "Ag 4d": 0.053}}, "structure": {"cell": {"a": 6.899, "b": 11.814, "c": 5.009}, "sites": [["Y", "2a", 0, 0, 0], ["Y", "4g", 0.1397, 0.2944, 0], ["Y", "4h", 0.1766, 0.5927, 0.5], ["Fe", "2c", 0, 0.5, 0], ["Ag", "4h", 0.1001, 0.8522, 0.5]], "relaxed_in": "r²SCAN", "starting_structure": "a guess, made by putting other elements into a known structure and scaling its cell"}, "ground_state": {"method": "r²SCAN", "program": "our DFT code", "energy_above_hull_meV_per_atom": 101, "magnetic_order": "antiferromagnetic"}, "notes_on_the_results": {"notes": ["Within 1.5 eV of the Fermi level the density of states, per eV and atom and averaged over about 0.1 eV, is highest (1.47) at +1.00 eV. Within 1.5 eV of the Fermi level it is lowest (0.62) at the lower end of that range."]}, "run_times": {"this_property": ["Our DFT code, r²SCAN single point with density of states (16 atoms, 105 k-points, 780-point k-mesh for the density of states, spin-polarised): 7.1 min on 16 vCPUs (Intel Xeon)."]}}